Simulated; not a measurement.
{"formula": "ZrAg", "space_group": "P4/nmm", "property": "the formation energy and the cohesive energy", "method": {"name": "the RPA on formation and cohesion, starting from the crystal as relaxed in r²SCAN", "program": "VASP 6.6.1", "as_run": ["VASP calculated the energy by the RPA, with exact exchange, on r²SCAN's orbitals, for the structure that r²SCAN relaxed, and moved no atom."], "by_quantity": ["formation energy: RPA; from hcp Zr", "cohesive energy: RPA"], "in_general": "Exact exchange plus correlation in the random-phase approximation (RPA), on r²SCAN's orbitals, for the relaxed crystal, its elements and most free atoms, without vibrations. It takes metals and magnets. In our tests it missed 41 measured formation enthalpies by 0.05 eV per atom on average, and r²SCAN by 0.07. Twelve light insulators' cohesive energies were 0.1 to 0.4 eV per atom below the measurements in Goldzak et al. (2022). VASP gives the exchange and correlation energies. In a second check, our DFT code repeats them for the crystal and most elements, but no free atom. Our own scripts combine and extrapolate runs with several cutoffs, k-meshes, boxes and frozen cores.", "caveats": ["The error is judged from the changes with the k-mesh and from tests against a second program. The cohesive energy's error also has an allowance for the free atoms, which is largest, and partly a guess, for an open d shell. Both errors leave out the RPA's own error.", "The RPA's orbitals, r²SCAN's and not PBEsol's, were chosen here partly because they matched measured energies and volumes slightly better, in tests that may have included this crystal."]}, "notes": ["VASP calculated the energy by the RPA, with exact exchange, on r²SCAN's orbitals, for the structure that r²SCAN relaxed, and moved no atom.", "The error is judged from the changes with the k-mesh and from tests against a second program. The cohesive energy's error also has an allowance for the free atoms, which is largest, and partly a guess, for an open d shell. Both errors leave out the RPA's own error. Between two forms of one formula the elements cancel, which usually leaves an error of 0.01 to 0.025 eV per atom. The calculations went as far as 100 k-points for ZrAg."], "structure": {"origin_choice": 2, "cell": {"a": 3.48, "c": 6.607}, "sites": [["Zr", "2c", 0.25, 0.25, 0.1443], ["Ag", "2c", 0.25, 0.25, 0.6128]], "relaxed_in": "r²SCAN", "starting_structure": "a measured one from the Crystallography Open Database"}, "values": {"formation_energy_by_the_RPA_in_eV_per_atom": "-0.12 (from hcp Zr)", "cohesive_energy_by_the_RPA_in_eV_per_atom": 4.46}, "notes_on_the_results": {"notes": ["Formation energy by the RPA: −0.12 ± 0.03 eV per atom, from hcp Zr (space group P6_3/mmc) and fcc Ag (space group Fm-3m), whose energies were found beforehand. Solid Zr and Ag are as r²SCAN+rVV10 relaxed them.", "r²SCAN itself gives a formation energy of −0.123 eV per atom, from ω-Zr (space group P6/mmm, lower in r²SCAN than its usual form). From the RPA's forms of the elements it would give about −0.13.", "Cohesive energy by the RPA: 4.46 ± 0.15 eV per atom, from free atoms, without zero-point motion. For comparison, it gives 5.9 ± 0.3 for hcp Zr and 2.74 for fcc Ag, in eV per atom.", "r²SCAN itself gives a cohesive energy of 4.40 eV per atom. On the same structure as the RPA, exact exchange alone gives 1.0 eV per atom."], "on_the_method": {"uncertainty_of_the_calculation": {"formation energy": "0.03 eV per atom", "cohesive energy": "0.15 eV per atom"}}}, "run_times": {"this_calculation": ["Choice of k-meshes: 1 s on 4 vCPUs (Intel Xeon).", "VASP, r²SCAN ground state (4 atoms, 3,888 k-points): 3.5 min on 16 vCPUs (Intel Xeon).", "VASP, RPA@r²SCAN total energy with its ground state (4 atoms, 18 k-points, 460 eV cutoff, all bands, 307 eV response cutoff): 14 min on 32 vCPUs (AMD EPYC).", "VASP, RPA@r²SCAN total energy at reduced cutoffs with its ground state, 2 runs (4 atoms, 380 eV cutoff, bands to 190 eV, 129 eV response cutoff): 79 s (18 k-points) and 4.9 min (48 k-points) on 16 vCPUs.", "VASP, RPA@r²SCAN total energy at reduced cutoffs with its ground state (4 atoms, 100 k-points, 380 eV cutoff, bands to 190 eV, 129 eV response cutoff): 9.6 min on 32 vCPUs (AMD EPYC).", "Together these used 15 vCPU-hours."]}}